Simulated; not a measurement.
{"series": "Ions by the loss of OSiMe3 from Se(OSiMe3)X, in the gas", "what_changes": "the ligand X", "about": "These values are gathered from the members' own records, and the series may have further members that aren't given here. A pair of members is compared in the methods that have both. The methods disagree on it if two put it in opposite orders, each by more than any stated margin, and it's otherwise too close to tell if one is within that margin. Signs are counted likewise. A percentage is null where the mean size is within the margin. Agreement between methods doesn't show that they're right.", "quantities": [{"quantity": "the threshold at 0 K of dissociative attachment, with the electron on what is lost, in eV", "methods_and_checks": ["A threshold is the least energy that an electron has to bring for the parts at rest, with no barrier or resonance calculated, and a negative one means that the step gives out energy. Single points in PySCF, in a triple-zeta basis with diffuse functions (quadruple zeta for CCSD(T)), on ωB97X-D3(BJ) structures, with a shared spin–orbit shift and, unless the value is vertical, zero-point energy. A member may never have been made. Each ion has the lowest form that any start reached. Other isomers weren't searched for, and may lie lower. Thresholds of attachment aren't checked against measurements."], "members": [{"member": "e⁻ + SeH(OSiMe3) → SeH + OSiMe3⁻ (X = H)", "ωB97M-V": -0.26, "PBE0-D3(BJ)": -0.15, "r²SCAN-D4": -0.26, "B2GP-PLYP-D3(BJ)": -0.25, "CCSD(T)": -0.31}, {"member": "e⁻ + SeMe(OSiMe3) → SeMe + OSiMe3⁻ (X = Me)", "ωB97M-V": -0.14, "PBE0-D3(BJ)": -0.04, "r²SCAN-D4": -0.15, "B2GP-PLYP-D3(BJ)": -0.13, "CCSD(T)": -0.16}, {"member": "e⁻ + SeCl(OSiMe3) → SeCl + OSiMe3⁻ (X = Cl)", "ωB97M-V": -0.08, "PBE0-D3(BJ)": 0.02, "r²SCAN-D4": -0.07, "B2GP-PLYP-D3(BJ)": -0.06, "CCSD(T)": -0.11}], "agreement": {"margin": 0.05, "all methods": {"on_each_member's_sign": {"agree": 1, "disagree": 0, "too_close_to_tell": 2}, "on_each_pair's_order": {"agree": 2, "disagree": 0, "too_close_to_tell": 1}}, "PBE0-D3(BJ) against ωB97M-V": {"on_each_member's_sign": {"agree": 1, "disagree": 0, "too_close_to_tell": 2}, "on_each_pair's_order": {"agree": 3, "disagree": 0}, "mean_difference": 0.103, "mean_absolute_difference_as_percent_of_the_mean_size": 64.6, "mean_absolute_difference_in_changes_between_members_as_percent_of_their_mean_size": 5.6}, "r²SCAN-D4 against ωB97M-V": {"on_each_member's_sign": {"agree": 3, "disagree": 0}, "on_each_pair's_order": {"agree": 3, "disagree": 0}, "mean_difference": 0.0, "mean_absolute_difference_as_percent_of_the_mean_size": 4.2, "mean_absolute_difference_in_changes_between_members_as_percent_of_their_mean_size": 11.1}, "B2GP-PLYP-D3(BJ) against ωB97M-V": {"on_each_member's_sign": {"agree": 3, "disagree": 0}, "on_each_pair's_order": {"agree": 3, "disagree": 0}, "mean_difference": 0.0133, "mean_absolute_difference_as_percent_of_the_mean_size": 8.3, "mean_absolute_difference_in_changes_between_members_as_percent_of_their_mean_size": 5.6}, "CCSD(T) against ωB97M-V": {"on_each_member's_sign": {"agree": 3, "disagree": 0}, "on_each_pair's_order": {"agree": 2, "disagree": 0, "too_close_to_tell": 1}, "mean_difference": -0.0333, "mean_absolute_difference_as_percent_of_the_mean_size": 20.8, "mean_absolute_difference_in_changes_between_members_as_percent_of_their_mean_size": 16.7}}}, {"quantity": "the threshold at 0 K of dissociative ionisation, in eV", "methods_and_checks": ["A threshold is the least energy that an electron has to bring for the parts at rest, with no barrier or resonance calculated, and a negative one means that the step gives out energy. Single points in PySCF, in a triple-zeta basis with diffuse functions (quadruple zeta for CCSD(T)), on ωB97X-D3(BJ) structures, with a shared spin–orbit shift and, unless the value is vertical, zero-point energy. A member may never have been made. Each ion has the lowest form that any start reached. Other isomers weren't searched for, and may lie lower. The check that follows covers only the members that are marked as within it. On 16 measured thresholds of dissociative ionisation (of halomethanes, three hydrides and three carbonyls), ωB97M-V is off by a mean of 0.25 eV (2.1%), which passes the limit of 3% that was set beforehand, as do its trends."], "members": [{"member": "e⁻ + SeH(OSiMe3) → SeH⁺ + OSiMe3 + 2 e⁻ (X = H)", "ωB97M-V": 12.41, "PBE0-D3(BJ)": 12.37, "r²SCAN-D4": 12.33, "B2GP-PLYP-D3(BJ)": 12.43, "CCSD(T)": 12.49}, {"member": "e⁻ + SeMe(OSiMe3) → SeMe⁺ + OSiMe3 + 2 e⁻ (X = Me)", "ωB97M-V": 11.6, "PBE0-D3(BJ)": 11.5, "r²SCAN-D4": 11.43, "B2GP-PLYP-D3(BJ)": 11.65, "CCSD(T)": 11.75}, {"member": "e⁻ + SeCl(OSiMe3) → SeCl⁺ + OSiMe3 + 2 e⁻ (X = Cl)", "ωB97M-V": 12.14, "PBE0-D3(BJ)": 12.04, "r²SCAN-D4": 11.94, "B2GP-PLYP-D3(BJ)": 12.18, "CCSD(T)": 12.27}], "agreement": {"margin": 0.05, "all methods": {"on_each_member's_sign": {"agree": 3, "disagree": 0}, "on_each_pair's_order": {"agree": 3, "disagree": 0}}, "PBE0-D3(BJ) against ωB97M-V": {"on_each_member's_sign": {"agree": 3, "disagree": 0}, "on_each_pair's_order": {"agree": 3, "disagree": 0}, "mean_difference": -0.08, "mean_absolute_difference_as_percent_of_the_mean_size": 0.7, "mean_absolute_difference_in_changes_between_members_as_percent_of_their_mean_size": 7.4}, "r²SCAN-D4 against ωB97M-V": {"on_each_member's_sign": {"agree": 3, "disagree": 0}, "on_each_pair's_order": {"agree": 3, "disagree": 0}, "mean_difference": -0.15, "mean_absolute_difference_as_percent_of_the_mean_size": 1.2, "mean_absolute_difference_in_changes_between_members_as_percent_of_their_mean_size": 14.8}, "B2GP-PLYP-D3(BJ) against ωB97M-V": {"on_each_member's_sign": {"agree": 3, "disagree": 0}, "on_each_pair's_order": {"agree": 3, "disagree": 0}, "mean_difference": 0.0367, "mean_absolute_difference_as_percent_of_the_mean_size": 0.3, "mean_absolute_difference_in_changes_between_members_as_percent_of_their_mean_size": 3.7}, "CCSD(T) against ωB97M-V": {"on_each_member's_sign": {"agree": 3, "disagree": 0}, "on_each_pair's_order": {"agree": 3, "disagree": 0}, "mean_difference": 0.12, "mean_absolute_difference_as_percent_of_the_mean_size": 1.0, "mean_absolute_difference_in_changes_between_members_as_percent_of_their_mean_size": 8.6}}}, {"quantity": "the threshold at 0 K of dissociative attachment, with the electron on what remains, in eV", "methods_and_checks": ["A threshold is the least energy that an electron has to bring for the parts at rest, with no barrier or resonance calculated, and a negative one means that the step gives out energy. Single points in PySCF, in a triple-zeta basis with diffuse functions (quadruple zeta for CCSD(T)), on ωB97X-D3(BJ) structures, with a shared spin–orbit shift and, unless the value is vertical, zero-point energy. A member may never have been made. Each ion has the lowest form that any start reached. Other isomers weren't searched for, and may lie lower. Thresholds of attachment aren't checked against measurements."], "members": [{"member": "e⁻ + SeH(OSiMe3) → SeH⁻ + OSiMe3 (X = H)", "ωB97M-V": 0.56, "PBE0-D3(BJ)": 0.5, "r²SCAN-D4": 0.39, "B2GP-PLYP-D3(BJ)": 0.65, "CCSD(T)": 0.62}, {"member": "e⁻ + SeMe(OSiMe3) → SeMe⁻ + OSiMe3 (X = Me)", "ωB97M-V": 1.1, "PBE0-D3(BJ)": 1.06, "r²SCAN-D4": 0.96, "B2GP-PLYP-D3(BJ)": 1.18, "CCSD(T)": 1.16}, {"member": "e⁻ + SeCl(OSiMe3) → SeCl⁻ + OSiMe3 (X = Cl)", "ωB97M-V": 0.42, "PBE0-D3(BJ)": 0.42, "r²SCAN-D4": 0.37, "B2GP-PLYP-D3(BJ)": 0.53, "CCSD(T)": 0.5}], "agreement": {"margin": 0.05, "all methods": {"on_each_member's_sign": {"agree": 3, "disagree": 0}, "on_each_pair's_order": {"agree": 2, "disagree": 0, "too_close_to_tell": 1}}, "PBE0-D3(BJ) against ωB97M-V": {"on_each_member's_sign": {"agree": 3, "disagree": 0}, "on_each_pair's_order": {"agree": 3, "disagree": 0}, "mean_difference": -0.0333, "mean_absolute_difference_as_percent_of_the_mean_size": 4.8, "mean_absolute_difference_in_changes_between_members_as_percent_of_their_mean_size": 8.8}, "r²SCAN-D4 against ωB97M-V": {"on_each_member's_sign": {"agree": 3, "disagree": 0}, "on_each_pair's_order": {"agree": 2, "disagree": 0, "too_close_to_tell": 1}, "mean_difference": -0.12, "mean_absolute_difference_as_percent_of_the_mean_size": 17.3, "mean_absolute_difference_in_changes_between_members_as_percent_of_their_mean_size": 17.6}, "B2GP-PLYP-D3(BJ) against ωB97M-V": {"on_each_member's_sign": {"agree": 3, "disagree": 0}, "on_each_pair's_order": {"agree": 3, "disagree": 0}, "mean_difference": 0.0933, "mean_absolute_difference_as_percent_of_the_mean_size": 13.5, "mean_absolute_difference_in_changes_between_members_as_percent_of_their_mean_size": 4.4}, "CCSD(T) against ωB97M-V": {"on_each_member's_sign": {"agree": 3, "disagree": 0}, "on_each_pair's_order": {"agree": 3, "disagree": 0}, "mean_difference": 0.0667, "mean_absolute_difference_as_percent_of_the_mean_size": 9.6, "mean_absolute_difference_in_changes_between_members_as_percent_of_their_mean_size": 2.9}}}]}